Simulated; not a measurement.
{"formula": "Tl2Cr2GeSe6", "space_group": "C2/m", "property": "refractive index and optical absorption", "method": {"name": "r²SCAN+rVV10 by independent particles, moved to HSE06's gap, without excitons, local fields, phonons or spin–orbit coupling", "program": "dft", "known_error": "We have no test on magnets, and in our tests on 54 other crystals with direct gaps over 1.2 eV, it missed the refractive index measured below the gap by 3% on average."}, "notes": ["In a magnet one shift for all transitions is crude, and those within an ion's own shell, which colour many such crystals, are missing. If p, d or f levels of Tl form a band edge, spin–orbit coupling mixes them, which can brighten a weak or forbidden transition, though not one that parity forbids, and can shrink the spread between polarisations.", "Spin–orbit coupling, which is left out, narrows the band gap by an estimated 0.06 eV, and may move the onsets by as much.", "HSE06 can open a false gap in a magnetic chalcogenide, pnictide or intermetallic compound of V, Cr, Fe, Co or Ni that is really a metal, or make a real gap far too wide: in one of our tests three times the measured one.", "The onsets share the error of HSE06's gap. In our tests on 44 magnetic insulators of 3d metals, HSE06 missed the measured gap, mostly an edge of absorption, by 0.7 eV on average, and was usually too wide.", "The remaining notes are on the crystal's structure and ground state.", "r²SCAN+rVV10 can choose the wrong magnetic order, or give one to a crystal that really has none."], "caution": "Some of these results are doubtful; see the notes after them.", "structure": {"cell": {"a": 6.41, "b": 11.07, "c": 7.954, "beta": 105.38}, "sites": [["Tl", "4g", 0, 0.1667, 0], ["Cr", "4h", 0, 0.332, 0.5], ["Ge", "2c", 0, 0, 0.5], ["Se", "4i", 0.2755, 0, 0.3175], ["Se", "8j", 0.2297, 0.1666, 0.6815]], "relaxed_in": "r²SCAN+rVV10", "starting_structure": "a calculated one from the Alexandria database"}, "values": {"refractive_index_at_long_wavelengths": 3.46, "electronic_permittivity": 12.0, "refractive_index_at_589_nm": 3.95, "refractive_index_at_589_nm_by_polarisation": {"at 26° from c": 3.77, "at 11° from a": 4.07, "along b": 4.02}, "birefringence_at_long_wavelengths": 0.147, "birefringence_at_589_nm": 0.295, "abbe_number": null, "onset_of_direct_absorption_at_1_per_μm_eV": 0.93, "onset_above_band_gap_eV": 0.43, "onset_of_direct_absorption_at_10_per_μm_eV": 1.59, "direct_absorption_at_589_nm_per_μm": 19, "efficiency_of_an_ideal_solar_cell_0.5_μm_thick_by_direct_absorption_percent": 11.1}, "ground_state": {"method": "r²SCAN+rVV10", "program": "dft", "energy_above_hull_meV_per_atom": 36, "magnetic_order": "antiferromagnetic"}, "notes_on_the_results": {"notes": ["Every transition is moved up by 0.24 eV, which makes the least direct gap 0.61 eV, as in HSE06. The band gap in HSE06 is 0.50 eV, and without phonons nothing is absorbed between the two.", "The transition across r²SCAN+rVV10's least direct gap is forbidden or nearly so: its Kane energy 2|p|²/m is under 0.01 eV. The first transition at that point whose mean Kane energy is 1 eV or more lies 0.87 eV higher.", "Direct absorption that is under 1 per μm, but can still matter in a thick piece, begins at the least direct gap of 0.61 eV.", "Some polarisation reaches 1 per μm at 0.91 eV, and at 1.26 eV all of them do, a spread of 0.35 eV. The first polarisation lies at 37° from c and the last at 34° from a, 77° apart.", "Up to 8 eV, the mean ε₂, smoothed by 0.1 eV, has a peak of 13 at 3.6 eV.", "Light of 589 nm lies above the direct gap, so the index there is the real part of a complex one, which we haven't tested and which can change fast with the wavelength. The mean index rises by 0.0373 from 656 to 486 nm, for an Abbe number of 79.3, which doesn't count, since the crystal absorbs at or near those wavelengths.", "Sunlight (AM1.5G) offers 66.7 mA/cm² above the band gap of 0.50 eV, of which a film 500 nm thick on a mirror, with no reflection at its front, absorbs 51.3 by direct transitions. With only the radiative loss of a perfect absorber with that gap, a film's efficiency would be 11.1%.", "The remaining notes are on the crystal's structure and ground state.", "The ground state's band edges weren't searched for again with spin–orbit coupling, so its gap with that may be too wide.", "Calculated moments can open a gap as narrow as this crystal's in one that is really a metal, as r²SCAN's do in TaSe₂, though a real gap may also be wider."]}, "run_times": {"this_property": ["HSE06 single point with band energies, 3 runs (22 atoms, 12 k-points, spin-polarised): from 79 s (bands at 5 k-points) to 2.2 min (bands at 7 k-points) on 16 vCPUs (Intel Xeon), summing to 5.1 min.", "PBEsol+U single point, 6 runs (22 atoms, 6 k-points, spin-polarised): 15 to 23 s each on 4 vCPUs (Intel Xeon), summing to 1.8 min.", "PBEsol+U search for the lowest filling of the orbitals (22 atoms, 6 k-points, spin-polarised, light settings): 51 s on 4 vCPUs (Intel Xeon).", "r²SCAN+rVV10 single point with independent-particle optics (22 atoms, 180 k-points, 90-point k-mesh for the optics, 283 bands, k·p interpolation between the k-points, spin-polarised): 5.3 min on 16 vCPUs (Intel Xeon).", "r²SCAN+rVV10 single point with independent-particle optics (22 atoms, 180 k-points, 1 k-point for the optics, 48 empty bands, spin-polarised): 2.5 min on 16 vCPUs (Intel Xeon).", "Together these used 3.6 vCPU-hours."]}}